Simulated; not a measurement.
{"formula": "Sc3Co5B2", "space_group": "P4/mbm", "property": "Bader charges", "method": {"name": "r²SCAN, with Bader's analysis of the density", "program": "our DFT code", "known_error": "In our tests on over 100 crystals, our DFT code's and VASP's mean charges of an element differed by 0.01 e in the median, and by about 0.3 e at most, in perchlorates, where our DFT code's match a calculation with all the electrons."}, "notes": ["Sites are numbered by element in the order of the structure's list, and are given only where an element's atoms differ by 0.05 e or more.", "A Bader charge is not an oxidation state: in a salt it's usually smaller, and in an alloy it also counts how the atoms share the space.", "Our own script averages the atoms' charges, and gives any maximum of the density on a bond between two like atoms of a non-metal or metalloid to those atoms.", "Electrons between the atoms, as in an electride, count as an atom's unless the density has a maximum there.", "The remaining notes are on the crystal's structure and ground state.", "r²SCAN puts the magnetic metals Cr, Fe and Co too low in energy beside many of their compounds, so one that has been made can seem unstable, most of all where that element is among its competing phases.", "r²SCAN can give a metal moments that are too large, or that the real one lacks, and can choose the wrong order."], "structure": {"cell": {"a": 8.935, "c": 2.969}, "sites": [["Sc", "2a", 0, 0, 0], ["Sc", "4g", 0.1756, 0.6756, 0], ["Co", "2c", 0, 0.5, 0.5], ["Co", "8j", 0.07, 0.231, 0.5], ["B", "4g", 0.3812, 0.8812, 0]], "relaxed_in": "r²SCAN", "starting_structure": "a calculated one from the Alexandria database"}, "values": {"mean_charges_e": {"Sc": 1.51, "Co": -0.68, "B": -0.56}, "charges_of_unlike_sites_e": {"Sc1": 1.41, "Sc2": 1.55, "Co1": -0.29, "Co2": -0.78}, "mean_basin_volumes_Å3": {"Sc": 9.9, "Co": 14.3, "B": 8.6}}, "ground_state": {"method": "r²SCAN", "program": "our DFT code", "energy_above_hull_meV_per_atom": 31, "magnetic_order": "ferrimagnetic", "kind_of_order_is_decided_in_this_method": false}, "run_times": {"this_property": ["Our DFT code, r²SCAN single point with Bader charges (20 atoms, 352 k-points, spin-polarised): 93 s on 16 vCPUs (AMD EPYC)."]}}